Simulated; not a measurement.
{"formula": "FeRhIrZn", "space_group": "F-43m", "property": "plasma frequency and Fermi velocity", "method": {"name": "r²SCAN", "program": "The DFT code and BoltzTraP2 26.3.1", "known_error": "In our tests on 28 metals, its plasma frequencies missed the measured ones by 13% in the median and were mostly too high, most of all in the magnets Fe and FeSn, at 1.7 and 2.6 times the measured."}, "notes": ["BoltzTraP2 interpolated the bands from 145 irreducible k-points. The sums over the Fermi surface are at 300 K, without spin–orbit coupling. The plasma frequency is Drude's, unscreened. All electrons are taken to have one mean free path λ, which isn't calculated. Correlations that make electrons heavier are left out.", "These are the figures of the magnetic order that is given, and can change much with that order.", "The remaining notes are on the crystal's structure and ground state.", "r²SCAN can give a metal moments that are too large, or that the real one lacks, and can choose the wrong order."], "structure": {"cell": {"a": 5.978}, "sites": [["Fe", "4a", 0, 0, 0], ["Rh", "4c", 0.25, 0.25, 0.25], ["Ir", "4d", 0.75, 0.75, 0.75], ["Zn", "4b", 0.5, 0.5, 0.5]], "relaxed_in": "r²SCAN", "starting_structure": "a calculated one from the Alexandria database"}, "values": {"plasma_frequency_eV": 5.33, "rms_fermi_velocity_1e5_m_per_s": 6.79, "resistivity_times_mean_free_path_1e-16_ohm_m2": 12.8, "spin_polarisation_of_current_percent": 69}, "ground_state": {"method": "r²SCAN", "program": "dft", "energy_above_hull_meV_per_atom": 0, "magnetic_order": "ferromagnetic"}, "notes_on_the_results": {"notes": ["The mean plasma frequency is 4.90 eV for the majority spin and 2.11 eV for the minority spin, which add in squares. In these sums the two spins have 0.23 and 0.09 states per eV and atom, with root-mean-square velocities of 7.33 and 5.09 × 10⁵ m/s. With one relaxation time, the current's spin polarisation is 69%, in favour of the majority spin."]}, "run_times": {"this_property": ["r²SCAN single point with band energies, 3 runs (4 atoms, 16×16×16 k-mesh, spin-polarised): from 27 s (bands at 56 k-points) to 52 s (bands at 320 k-points) on 4 vCPUs (AMD EPYC), summing to 1.8 min.", "BoltzTraP2, band interpolation and Boltzmann transport, 2 runs (4 atoms, 10 bands): 23 s (56 irreducible k-points) and 27 s (145 irreducible k-points) on 4 vCPUs (AMD EPYC).", "Together these used 11 vCPU-minutes."]}}